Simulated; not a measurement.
{"formula": "Na2MnO2", "space_group": "C2/c", "property": "band gap and magnetic moments under pressure", "method": {"name": "r²SCAN+U (U = 1.7 eV on Mn), from cells of slightly less and more volume with the shape and atoms relaxed, at 0 K", "program": "dft", "known_error": "In our tests of r²SCAN on nine mostly stiff crystals without moments, the gap's dE/d ln V was on average 1.0 eV from the measured one and its dE/dP 7 meV per GPa, though a soft crystal's error per GPa can be many times that, and those tests say nothing of a magnet's slopes."}, "notes": ["The remaining notes are on the crystal's structure and ground state.", "In our tests on oxides of divalent Mn or Ni, the gap in r²SCAN with a U was mostly too narrow, by up to 1.8 eV.", "r²SCAN+U can choose the wrong magnetic order, or give one to a crystal that really has none."], "structure": {"cell": {"a": 12.446, "b": 11.942, "c": 6.082, "beta": 118.1}, "sites": [["Na", "4e", 0, 0.0621, 0.25], ["Na", "4e", 0, 0.8049, 0.25], ["Na", "8f", 0.1037, 0.4263, 0.7281], ["Na", "8f", 0.1987, 0.2045, 0.2605], ["Mn", "4e", 0, 0.3191, 0.25], ["Mn", "8f", 0.2114, 0.0789, 0.743], ["O", "8f", 0.1021, 0.3855, 0.0981], ["O", "8f", 0.1138, 0.2142, 0.533], ["O", "8f", 0.1615, 0.0574, 0.0146]], "relaxed_in": "r²SCAN+U (U = 1.7 eV on Mn)", "starting_structure": "a calculated one from the Materials Project"}, "values": {"gap_slope_with_pressure_meV_per_GPa": 31.8, "gap_slope_with_log_volume_eV": -2.03, "least_direct_gap_slope_with_log_volume_eV": -1.77, "log_moment_slope_with_log_volume": 0.07, "hydrostatic_bulk_modulus_GPa": 63.8}, "ground_state": {"method": "r²SCAN+U", "program": "dft", "energy_above_hull_meV_per_atom": 0, "band_gap_eV": 1.53, "magnetic_order": "antiferromagnetic"}, "notes_on_the_results": {"notes": ["With 2% less and more volume (steps of 0.02 in ln V), and the shape and atoms relaxed, in the same magnetic order, the pressure changes by +1.33 and −1.22 GPa, which is a bulk modulus of 63.8 GPa. Each 1% of volume changes a by 0.27%, b by 0.50% and c by 0.26%, and the angles too.", "The r²SCAN+U gap changes by +40 meV when squeezed and by −41 meV when stretched, so dE/d ln V is −2.03 eV and dE/dP is 31.8 meV per GPa.", "The least direct gap changes by +37 meV when squeezed and by −34 meV when stretched, so its dE/d ln V is −1.77 eV and its dE/dP is 27.8 meV per GPa.", "The integral of the spin density's size, which is 0.95 μB per atom, changes by −0.15% when squeezed and by +0.14% when stretched, so d ln m/d ln V is 0.07."]}, "run_times": {"this_property": ["r²SCAN+U relaxation in a fixed cell, 7 runs (60 atoms, 54 k-points, spin-polarised): from 65 s (3 steps) to 2.7 min (4 steps) on 16 vCPUs, summing to 12 min.", "r²SCAN+U single point with band energies, 3 runs (60 atoms, 54 k-points, bands at 22 k-points, spin-polarised): 43 to 91 s each on 16 vCPUs, summing to 3.4 min.", "Together these used 4.1 vCPU-hours."]}}